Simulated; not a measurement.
{"formula": "Au7Zn2Ga2", "space_group": "C2/m", "property": "Mössbauer parameters", "of": {"nucleus": "197Au"}, "method": {"name": "r²SCAN", "program": "dft", "known_error": "Those of linear gold(I) were 11 to 38% too small, and those of square-planar gold(III) up to 1.9 mm/s off, most of all where the measured one is near zero."}, "notes": ["Spin–orbit coupling is left out, which can move the gradients at and beside Au. In our tests it moved some heavy elements' by next to nothing, and Bi's in Bi₂Se₃ by over half.", "Where the asymmetry is near 1, the signs and Vzz's axis say little."], "structure": {"cell": {"a": 6.037, "b": 9.525, "c": 6.969, "beta": 101.57}, "sites": [["Au", "2a", 0, 0, 0], ["Au", "4i", 0.4412, 0, 0.2165], ["Au", "8j", 0.1878, 0.2539, 0.1946], ["Zn", "4h", 0, 0.3099, 0.5], ["Ga", "4i", 0.1174, 0, 0.6661]], "relaxed_in": "r²SCAN", "starting_structure": "a calculated one from the Alexandria database"}, "values": {"sites": {"Au1": {"isomer_shift_mm_per_s": null, "quadrupole_splitting_mm_per_s": 1.97, "Vzz_1e21_V_per_m2": 16.7, "asymmetry": 0.83, "Vzz_axis": "at 28° to its shortest bond (to Ga)"}, "Au2": {"isomer_shift_mm_per_s": null, "quadrupole_splitting_mm_per_s": 2.9, "Vzz_1e21_V_per_m2": 26.9, "asymmetry": 0.3, "Vzz_axis": "at 89° to its shortest bond (to Ga)"}, "Au3": {"isomer_shift_mm_per_s": null, "quadrupole_splitting_mm_per_s": -1.84, "Vzz_1e21_V_per_m2": -15.8, "asymmetry": 0.8, "Vzz_axis": "towards a neighbouring Au"}}}, "ground_state": {"method": "r²SCAN", "program": "dft", "energy_above_hull_meV_per_atom": 73, "magnetic_order": "none"}, "notes_on_the_results": {"notes": ["The parameters are for atoms at rest. Velocities are for the γ ray of 77.3 keV. The splitting has the sign of eQVzz, for the ground level's tabulated quadrupole moment Q of +547 mb (Stone, IAEA, INDC(NDS)-0833, 2021). A site's number counts its element's sites in the structure's order.", "At Au1 the isomer shift comes out as +2.16 mm/s.", "At Au2 the isomer shift comes out as +1.51 mm/s.", "At Au3 the isomer shift comes out as +0.96 mm/s.", "By Löwdin's projections in the DFT code, Au1's d orbitals hold 9.69 electrons, and dxy + dx²−y² − (dxz + dyz)/2 − dz² is +0.06, with z along the axis of Vzz; Au2's d orbitals hold 9.73 electrons, and dxy + dx²−y² − (dxz + dyz)/2 − dz² is −0.06, with z along the axis of Vzz; Au3's d orbitals hold 9.74 electrons, and dxy + dx²−y² − (dxz + dyz)/2 − dz² is +0.01, with z along the axis of Vzz. These counts move charge from anions to cations, so they compare only between sites with like neighbours, and to about 0.03 electron. A positive imbalance makes Vzz more positive, but uneven p orbitals, which aren't counted, often outweigh it.", "The isomer shift is against a source in Pt, from the density at the nucleus by a straight line that is fitted to the measured shifts of 12 sites. It misses those by nearly a fifth of their range, so the shift isn't given as a value."]}, "run_times": {"this_property": ["r²SCAN single point with electric field gradients (11 atoms, 960 k-points): 54 s on 16 vCPUs (Intel Xeon).", "r²SCAN single point with electric field gradients on a coarser k-mesh as a check (11 atoms, 486 k-points): 68 s on 4 vCPUs (Intel Xeon).", "r²SCAN single point (11 atoms, 486 k-points): 25 s on 16 vCPUs (Intel Xeon).", "Together these used 26 vCPU-minutes."]}}